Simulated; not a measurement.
{"formula": "Ba2LuNbO6", "space_group": "Fm-3m", "property": "phonon spectrum", "method": {"name": "harmonic phonons by finite displacements in r²SCAN", "program": "Our DFT code for the forces and phonopy 4.13 for the interpolation, with our own scripts for the force constants and sums", "known_error": "In our tests of r²SCAN, 11 of 136 crystals with a measured structure had an imaginary mode, and in 7 crystals whose lowest mode was at 20i to 73i cm⁻¹, VASP's lay within 9 cm⁻¹ of it."}, "notes": ["The force constants are from frozen waves at 6 distinct wavevectors, on a superlattice that is at least 16 Å across.", "The LO–TO splitting is from Born charges and ε∞ found by perturbation theory in our DFT code with r²SCAN.", "The zone's boundary is listed only where a wave doubles the cell.", "The dispersion's lines are in the reciprocal axes of the conventional cell, and run from Γ up to the wave that doubles the primitive cell. A point with * is interpolated, which is least sure for the lowest branches, and can make a real mode imaginary. At ζ = 0 the longitudinal modes have their shift for that direction.", "A negative frequency is an imaginary one.", "The remaining notes are on the crystal's structure and ground state.", "In a wide-gap oxide of Ti, V, Nb, Ta, Mo or W, the gap in r²SCAN is typically 0 to 15% below the measured edge of absorption, by our tests."], "caution": "Some of these results are doubtful; see the notes after them.", "structure": {"cell": {"a": 8.386}, "sites": [["Ba", "8c", 0.25, 0.25, 0.25], ["Lu", "4a", 0, 0, 0], ["Nb", "4b", 0.5, 0.5, 0.5], ["O", "24e", 0.2619, 0, 0]], "relaxed_in": "r²SCAN", "starting_structure": "a calculated one from the Materials Project"}, "values": {"has_imaginary_modes": true, "most_imaginary_frequency_cm-1": -27, "most_imaginary_at": "Γ", "highest_frequency_cm-1": 805, "optical_frequencies_at_gamma_cm-1": [-27, -27, -27, 101, 101, 101, 102, 102, 102, 167, 167, 167, 198, 198, 198, 293, 293, 293, 383, 383, 383, 521, 521, 521, 552, 552, 805], "frequencies_at_zone_boundary_cm-1": {"X": [73, 79, 79, 80, 81, 81, 101, 101, 112, 133, 181, 181, 200, 211, 211, 224, 224, 235, 329, 329, 339, 339, 418, 420, 508, 508, 511, 561, 711, 786], "L": [79, 79, 80, 80, 83, 90, 125, 127, 127, 148, 148, 166, 169, 175, 175, 212, 257, 257, 317, 317, 350, 350, 408, 411, 533, 533, 544, 544, 743, 776]}, "dispersion_cm-1": {"(ζ, 0, 0)": {"ζ = 0": [-27, -27, -27, 0, 0, 0, 101, 101, 101, 102, 102, 121, 167, 167, 198, 198, 198, 247, 293, 293, 383, 383, 383, 393, 521, 521, 552, 552, 698, 805], "ζ = 1/2": [48, 55, 55, 89, 89, 91, 104, 108, 108, 125, 125, 145, 178, 178, 205, 218, 222, 222, 305, 305, 367, 367, 402, 409, 515, 515, 538, 556, 711, 794], "ζ = 1": [73, 79, 79, 80, 81, 81, 101, 101, 112, 133, 181, 181, 200, 211, 211, 224, 224, 235, 329, 329, 339, 339, 418, 420, 508, 508, 511, 561, 711, 786]}, "(ζ, ζ, 0)": {"ζ = 0": [-27, -27, -27, 0, 0, 0, 101, 101, 101, 102, 102, 121, 167, 167, 198, 198, 198, 247, 293, 293, 383, 383, 383, 393, 521, 521, 552, 552, 698, 805], "ζ = 1/2": [69, 70, 80, 85, 91, 101, 111, 122, 125, 140, 149, 153, 163, 202, 204, 207, 239, 262, 306, 310, 351, 359, 408, 414, 511, 531, 546, 549, 729, 782], "ζ = 1": [73, 79, 79, 80, 81, 81, 101, 101, 112, 133, 181, 181, 200, 211, 211, 224, 224, 235, 329, 329, 339, 339, 418, 420, 508, 508, 511, 561, 711, 786]}, "(ζ, ζ, ζ)": {"ζ = 0": [-27, -27, -27, 0, 0, 0, 101, 101, 101, 102, 102, 121, 167, 167, 198, 198, 198, 247, 293, 293, 383, 383, 383, 393, 521, 521, 552, 552, 698, 805], "ζ = 1/4*": [54, 54, 75, 86, 91, 91, 96, 96, 96, 120, 120, 121, 176, 176, 187, 231, 231, 237, 295, 295, 372, 372, 394, 405, 525, 525, 549, 549, 710, 797], "ζ = 1/2": [79, 79, 80, 80, 83, 90, 125, 127, 127, 148, 148, 166, 169, 175, 175, 212, 257, 257, 317, 317, 350, 350, 408, 411, 533, 533, 544, 544, 743, 776]}}, "density_of_states": {"bin_width_cm-1": 50, "percent_of_modes": [1, 21, 14, 12, 10, 4, 9, 4, 6, 0, 10, 3, 0, 0, 3, 3, 0], "percent_imaginary": "<0.1"}, "mean_frequency_cm-1": null, "zero_point_energy_meV_per_atom": null, "vibrational_entropy_J_per_K_mol_atoms": null, "isochoric_heat_capacity_J_per_K_mol_atoms": null}, "ground_state": {"method": "r²SCAN", "program": "our DFT code", "energy_above_hull_meV_per_atom": 0, "magnetic_order": "none"}, "notes_on_the_results": {"notes": ["There are imaginary modes at 1 of the 6 wavevectors that were calculated. The lowest calculated mode is 27i cm⁻¹ at Γ. It has 100% of its kinetic energy on O. O moves furthest. So the crystal would distort at 0 K, unless zero-point motion prevents it. Heat can make such a structure stable, which harmonic phonons can't show.", "The optical frequencies at Γ are without the shift of the longitudinal modes, which takes none above the highest.", "The sums over the modes don't count as values, since they need every mode to be real. With every imaginary mode taken as a real one of the same size, the sums over the zone give a mean frequency of 277 cm⁻¹, a zero-point energy of 51.6 meV per atom, and at 298 K an entropy of 26.5 and a heat capacity of 20.8 J/(K·mol of atoms). The lowest gap in the spectrum runs from 266 to 291 cm⁻¹."]}, "run_times": {"this_property": ["Our DFT code, r²SCAN single point, 5 runs (10 atoms, 128 k-points): 11 to 24 s each on 4 vCPUs (AMD EPYC), summing to 1.7 min.", "Our DFT code, r²SCAN single point, 20 runs: from 12 s (20 atoms, 64 k-points) to 32 s (40 atoms, 32 k-points) on 16 vCPUs (AMD EPYC), summing to 7.5 min.", "Our DFT code, r²SCAN DFPT permittivity and Born charges with their ground state (10 atoms, 4×4×4 k-mesh, further k-points of its own for the field's response): 19 s on 4 vCPUs (Intel Xeon 6975P-C).", "phonopy, phonon spectrum and thermal properties from given force constants (10 atoms): 4 s on 4 vCPUs (Intel Xeon).", "phonopy, phonon density of states from given force constants (10 atoms): 3 s on 4 vCPUs (Intel Xeon).", "phonopy, phonon dispersion from given force constants (10 atoms): 2 s on 4 vCPUs (Intel Xeon).", "Together these used 2.2 vCPU-hours."]}}